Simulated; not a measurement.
{"formula": "CuF2", "space_group": "P2_1/c", "property": "relaxed structure and ground state", "method": {"name": "PBEsol", "program": "VASP 6.6.1", "in_general": "The crystal is relaxed with density functional theory in VASP, a plane-wave PAW code, using PBEsol, a GGA functional, with spin. DFT starts from a learned potential's guess (PET-MAD or PET-OMat) where that lies near the starting structure, and from the starting structure too where the guess goes far. A few collinear magnetic orders are tried wherever a moment survives, and the relaxation keeps the starting symmetry unless such an order lowers it. All this is at 0 K, for perfectly ordered crystals, without zero-point energy, spin–orbit coupling, a Hubbard U or long-range dispersion forces. VASP gives the energies, forces and stresses, and our own optimiser moves the atoms and the cell, with the stress corrected for the finite cutoff."}, "structure": {"cell": {"a": 3.312, "b": 4.554, "c": 5.302, "beta": 120.01}, "sites": [["Cu", "2a", 0, 0, 0], ["F", "4e", 0.2467, 0.2016, 0.7906]], "relaxed_in": "PBEsol", "starting_structure": "a measured one from the Crystallography Open Database", "before_relaxation": {"space_group": "P2_1/c", "cell": {"a": 3.309, "b": 4.569, "c": 5.362, "beta": 121.11}, "sites": [["Cu", "2a", 0, 0, 0], ["F", "4e", 0.2558, 0.2032, 0.7951]]}}, "values": {"volume_Å3_per_atom": 11.54, "density_g_per_cm3": 4.87, "formation_energy_eV_per_atom": -1.484, "band_gap_eV": 0.49, "least_direct_gap_eV": 0.73, "magnetic_order": "antiferromagnetic", "net_spin_moment_μB_per_formula_unit": 0.0, "largest_atomic_spin_moment_μB": 0.6}, "measured": ["Measured at an unlisted temperature: a = 3.309 Å, b = 4.569 Å, c = 5.362 Å and β = 121.11° (Fischer et al., Journal of Physics and Chemistry of Solids 35, 1683, 1974; COD 1533167). The relaxed volume is 0.2% smaller. In the measured cell, the relaxed fractional coordinates put every atom within 0.03 Å of its measured place."], "notes_on_the_results": {"notes": ["Relaxed CuF₂: space group P2_1/c, 6 atoms in the primitive cell, 11.54 Å³ per atom, 4.87 g/cm³", "Neighbours: Cu has 6 F (2 at 1.90, 2 at 1.91 and 2 at 2.35 Å) [CuF₆ octahedron, uneven bonds, angles 79 to 101°]. F has 3 Cu (1 at 1.90, 1 at 1.91 and 1 at 2.35 Å, the nearest two 133° apart). The shortest Cu–Cu distance is 3.31 Å.", "The strongest bonds, judged by their lengths, form a three-dimensional network, which would be layers without the Cu–F bonds of 2.35 Å or more.", "Formation energy: −1.484 eV per atom, from fcc Cu (space group Fm-3m) and F₂ molecules.", "Magnetism: antiferromagnetic, with no net moment. Spins are opposed in all of the Cu–Cu pairs at 3.31 Å and in all at 3.49 Å. The spins form alternating (1 0 −2) layers, 2.5 Å apart. The moments within atomic spheres, whose radii are about 0.4 of each atom's shortest bond and so grow with it, are Cu ±0.60 μB.", "This is the lowest state found from 18 collinear starts. On one structure close to the final one, rougher runs with fewer k-points give the states these energies in meV per Cu, by the share of Cu–Cu pairs that are opposed: this order (all at 3.31 Å and all at 3.49 Å), −42; none at 3.31 Å and all at 3.49 Å, −31; none at 3.31 Å and half at 3.49 Å, −22; all at 3.31 Å and half at 3.49 Å, −12.6; parallel, 0. With each relaxed and with the full k-points, this state lies 25 meV per Cu below parallel spins. The list leaves out further states, from +15.8 up. In the list, the state at 0 is a metal.", "Band gap (PBEsol): 0.49 eV, indirect. The least direct gap is 0.73 eV. That is in the zone of the magnetic cell, which is twice as large as the crystal's primitive cell and folds its bands."]}, "run_times": {"this_calculation": ["VASP, PBEsol single point, 23 runs: from 13 s (6 atoms, 192 k-points, light settings) to 2.9 min (12 atoms, 144 k-points, spin-polarised) on 16 vCPUs, summing to 19 min.", "VASP, PBEsol single point, 5 runs (24 atoms, spin-polarised): from 2.0 min (60 k-points, light settings) to 23 min (224 k-points) on 32 vCPUs, summing to 32 min.", "The learned potential PET-OMat, finite-difference Hessian to precondition DFT's relaxation, 14 runs: from 8 s (6 atoms) to 16 s (12 atoms) on 4 vCPUs, summing to 2.8 min.", "VASP, PBEsol relaxation, 13 runs: from 92 s (6 atoms, 300 k-points, 6 steps) to 26 min (12 atoms, 150 k-points, spin-polarised, 15 steps) on 16 vCPUs, summing to 1.9 h.", "VASP, PBEsol relaxation, 2 runs (24 atoms, 80 k-points, spin-polarised): 16 min (3 steps) and 47 min (9 steps) on 32 vCPUs (AMD EPYC).", "VASP, PBEsol single point with band energies (12 atoms, 150 k-points, bands at 368 k-points, spin-polarised): 9.7 min on 16 vCPUs (AMD EPYC).", "Together these used 89 vCPU-hours."]}}